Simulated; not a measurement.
{"molecule": "Zn(NH2)2", "what": "The cross section and rate for the ionisation of diamidozinc by electrons, with its polarisability, in the gas", "formula": "H4N2Zn", "ligands": {"NH2": "amido"}, "about": "Each species is calculated as one molecule in vacuum, in its lowest form found. Molecules are chosen to fill series, and some have never been made.", "series": ["The ions of M(NH2)2, in the gas", "The ions of Zn(NH2)X, in the gas", "The ions of ZnX2, in the gas", "The ions of ZnH₂₋ₙ(NH2)ₙ, in the gas", "The ions of ZnMe₂₋ₙ(NH2)ₙ, in the gas", "The ions of ZnEt₂₋ₙ(NH2)ₙ, in the gas", "The ions of ZnF₂₋ₙ(NH2)ₙ, in the gas", "The ions of ZnCl₂₋ₙ(NH2)ₙ, in the gas"], "method": {"structure": "The lowest form found of the neutral, a singlet, from starts that the learned potential OrbMol-v2 proposed. It was relaxed in ωB97X-D3(BJ), in PySCF.", "cross_section": "The binary-encounter-Bethe (BEB) model of Kim and Rudd (Phys. Rev. A 50, 3954), a formula with no fitted constant, on the binding and kinetic energies of Hartree–Fock orbitals from PySCF 2.15.1. Those are in def2-TZVP. The level with the largest share (68%) of the orbital that ωB97X-D3(BJ)'s ion lacks is moved to ωB97M-V's vertical ionisation energy, as is any that lies above that, and the others keep Hartree–Fock's energies, which are often too deep. The rates depend strongly on those levels, so they're rougher than the peak. It's the total over all the ions that a collision gives, but leaves out excitation followed by autoionisation. Orbitals of like energies are listed together. Atoms beyond Ne have that basis uncontracted, and SBKJC core potentials, after Huo and Kim (Chem. Phys. Lett. 319, 576). Ionisation from those cores is left out.", "on_G₀W₀'s_levels": "The same sum, on ωB97X-D3(BJ)'s orbitals in that basis, with their binding energies from PySCF's G₀W₀ (density-fitted, by analytic continuation), and with no level moved. Each estimates a band of the photoelectron spectrum, without spin–orbit coupling, though beyond about 20 eV a real band often breaks up into satellites. Levels that DFT puts deeper than 40 eV only keep DFT's energies, and are marked so. A level's make-up is Löwdin's, in the free atoms' orbitals.", "dipole_and_polarisability": "ωB97M-V without its VV10 term, in PySCF, with all electrons in x2c-TZVPPall and diffuse functions. The polarisability is the electronic part alone, from the dipole in small static fields."}, "checks_against_measurements": ["On 13 measured peak cross sections of main-group molecules (etchants, CO2 and halides of Si, Ga, Ge and Sn), BEB on Hartree–Fock's levels is off by a mean of 1.54 Å² (20.6%), and it misses the limits that were set beforehand (20% in values, 50% in their differences, and 85% of those with the right sign). Its mean signed error is -9.8%, and its largest is 3.71 Å². Its differences between related molecules are 38% off, and 10 of the 11 that are clearly not zero have the right sign. On those 13, BEB on G₀W₀'s levels is off by 22.7%, and misses the limits too. On 7 more (alcohols, oxides of nitrogen and C2H2), which are too few to judge, the two are off by 12.5% and 20.6%, or 16.1% and 19.5% with a rough value for SiMe4.", "The rates, and the cross sections away from the peak, aren't checked.", "On 240 measured photoelectron bands up to 20 eV, of 50 small closed-shell molecules with no metal (matched in order), G₀W₀ is off by a mean of 0.24 eV (1.6%) and at most 1.0 eV, which passes the limit of 3% that was set beforehand. On 58 measured first bands of closed shells, many with heavy atoms, G₀W₀ is off by a mean of 0.15 eV (1.3%) and at most 0.5 eV, which passes the limit of 3% that was set beforehand. Radicals' aren't checked.", "On 16 measured polarisabilities (of hydrides, halides, three metallocenes and OsO4), ωB97M-V is off by a mean of 0.31 Å³ (3.6%), which passes the limit of 6% that was set beforehand, as do its trends. It had no case like this one, so this counts as unchecked."], "vertical_ionisation_energy_eV": {"ωB97M-V": 9.29, "PBE0-D3(BJ)": 8.85, "r²SCAN-D4": 8.63, "B2GP-PLYP-D3(BJ)": 9.25, "CCSD(T)": 9.31}, "Hartree–Fock_orbitals_[binding_eV,kinetic_eV,electrons]": [[10.0, 43.4, 2, "moved to the ionisation energy"], [10.2, 43.7, 2], [13.3, 43.6, 2], [13.9, 62.6, 2], [16.5, 42.8, 4], [21.1, 259.8, 2], [21.4, 296.6, 8], [29.4, 52.2, 4], [105.9, 151.2, 6], [158.1, 79.2, 2], [422.0, 601.9, 4]], "BEB_cross_section_Å²": {"10 eV": 0.0906, "12 eV": 0.555, "15 eV": 1.36, "20 eV": 2.89, "30 eV": 5.18, "50 eV": 7.33, "70 eV": 7.95, "100 eV": 7.97, "200 eV": 6.77, "500 eV": 4.34, "1000 eV": 2.77}, "its_peak": {"eV": 84, "Å²": 8.04}, "BEB_rate_coefficient_for_Maxwellian_electrons_m³_per_s": {"kT = 2 eV": {"value": 2.6e-16, "with_the_methods'_highest_and_lowest_ionisation_energies": [2.6e-16, 3.4e-16]}, "kT = 3 eV": {"value": 1.9e-15, "with_the_methods'_highest_and_lowest_ionisation_energies": [1.9e-15, 2.3e-15]}, "kT = 5 eV": {"value": 1.1e-14, "with_the_methods'_highest_and_lowest_ionisation_energies": [1.1e-14, 1.2e-14]}, "kT = 10 eV": {"value": 5.4e-14, "with_the_methods'_highest_and_lowest_ionisation_energies": [5.4e-14, 5.8e-14]}}, "on_G₀W₀'s_levels": {"G₀W₀_levels_[binding_eV,kinetic_eV,electrons,make-up]": [[9.3, 48.0, 4, "94% N 2p"], [12.5, 47.3, 2, "84% N 2p"], [13.0, 93.4, 2, "47% N 2p, 28% Zn 4s"], [15.5, 84.5, 4, "53% N 2p, 29% H 1s"], [17.1, 305.2, 4, "100% Zn 3d"], [17.3, 241.0, 6, "79% Zn 3d"], [25.7, 52.1, 4, "63% N 2s, 30% H 1s"], [90.3, 150.5, 6, "100% Zn 3p", "DFT's"], [137.6, 78.8, 2, "99% Zn 3s", "DFT's"], [391.0, 601.5, 4, "100% N 1s", "DFT's"]], "BEB_cross_section_Å²": {"10 eV": 0.154, "12 eV": 0.648, "15 eV": 1.54, "20 eV": 3.14, "30 eV": 5.5, "50 eV": 7.72, "70 eV": 8.41, "100 eV": 8.52, "200 eV": 7.42, "500 eV": 4.86, "1000 eV": 3.12}, "its_peak": {"eV": 88, "Å²": 8.55}, "BEB_rate_coefficient_for_Maxwellian_electrons_m³_per_s": {"kT = 2 eV": 3.1e-16, "kT = 3 eV": 2.1e-15, "kT = 5 eV": 1.2e-14, "kT = 10 eV": 5.8e-14}, "agreement": "Its first level, at 9.29 eV, is within 1% of ωB97M-V's vertical ionisation energy. Its peak is 6% above that on Hartree–Fock's levels, and its rate at kT = 3 eV is 14% above theirs."}, "in_ωB97M-V": {"dipole_moment_D": 1.07, "mean_polarisability_Å³": 6.62}, "atoms_in_ωB97X-D3(BJ)_Å": "Zn 0.000 0.000 0.000; N 0.688 0.139 -1.670; H 0.992 -0.693 -2.153; H 0.257 0.764 -2.335; N -0.649 -0.002 1.691; H -1.378 -0.653 1.943; H -0.011 0.090 2.468", "run_times": ["ωB97X-D3(BJ) relaxations of a neutral species, with its vibrations, and its single points in four functionals and with spin–orbit coupling, and its ions at that structure, its Hartree–Fock orbitals and its dipole in small fields, in PySCF (7 atoms): 248 s on 4 vCPUs (AMD EPYC).", "ωB97X-D3(BJ) single points of a neutral and its cation, with the neutral's Hartree–Fock orbitals and G0W0 levels, in PySCF (7 atoms): 29 s on 4 vCPUs (AMD EPYC)."]}